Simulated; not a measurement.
{"formula": "C18H10F12I2N2", "space_group": "P-1", "property": "electric field gradients and quadrupole couplings", "method": {"name": "r²SCAN+rVV10", "program": "dft", "known_error": "In our tests on 74 crystals, 83 quadrupole couplings of various elements lay typically 10% from the measured ones, and within 25% four times in five, though small ones can be far off."}, "notes": ["The gradients are for atoms at rest. Vzz is the tensor's principal value of largest size. A coupling is the size of eQVzz/h, for the isotope's tabulated quadrupole moment Q (Stone, IAEA, INDC(NDS)-0833, 2021). A site's number counts its element's sites in the structure's order.", "Spin–orbit coupling is left out, which can move the gradients at and beside I. In our tests it moved some heavy elements' by next to nothing, and Bi's in Bi₂Se₃ by over half.", "Our tests had no ²H, and no ¹⁴N in a molecule. Where water or a CH₃, NH₃ or NH₄ group turns, a measured coupling is an average, and can be far smaller.", "The remaining notes are on the crystal's structure and ground state.", "In a crystal of molecules, the gap in r²SCAN+rVV10 was typically 35 to 45% narrower than by G₀W₀ in our tests."], "caution": "Some of these results are doubtful; see the notes after them.", "structure": {"cell": {"a": 5.016, "b": 8.585, "c": 11.926, "alpha": 90.11, "beta": 96.96, "gamma": 90.35}, "sites": [["C", "2i", 0.0006, 0.1931, 0.2019], ["C", "2i", 0.0642, 0.2536, 0.9835], ["C", "2i", 0.1239, 0.6705, 0.9605], ["C", "2i", 0.19, 0.1093, 0.1523], ["C", "2i", 0.2274, 0.1395, 0.0398], ["C", "2i", 0.3628, 0.6734, 0.3573], ["C", "2i", 0.4122, 0.9271, 0.481], ["C", "2i", 0.4212, 0.0591, 0.9796], ["C", "2i", 0.449, 0.1949, 0.5901], ["H", "2i", -0.0271, 0.1746, 0.2897], ["H", "2i", 0.0835, 0.2825, 0.8965], ["H", "2i", 0.2542, 0.583, 0.0035], ["H", "2i", 0.3086, 0.0234, 0.2018], ["H", "2i", 0.4335, 0.1012, 0.8945], ["N", "2i", 0.1551, 0.6987, 0.8529], ["I", "2i", 0.4254, 0.4963, 0.7368], ["F", "2i", 0.1657, 0.7406, 0.2859], ["F", "2i", 0.1859, 0.978, 0.4196], ["F", "2i", 0.2479, 0.6022, 0.4397], ["F", "2i", 0.2452, 0.2586, 0.5224], ["F", "2i", 0.3471, 0.8537, 0.5736], ["F", "2i", 0.3492, 0.12, 0.676]], "relaxed_in": "r²SCAN+rVV10", "starting_structure": "a measured one from the Crystallography Open Database"}, "values": {"sites": {"C1": {"Vzz_1e21_V_per_m2": 3.04, "asymmetry": 0.69}, "C2": {"Vzz_1e21_V_per_m2": 2.9, "asymmetry": 0.1}, "C3": {"Vzz_1e21_V_per_m2": 3.03, "asymmetry": 0.63}, "C4": {"Vzz_1e21_V_per_m2": 2.79, "asymmetry": 0.09}, "C5": {"Vzz_1e21_V_per_m2": 3.5, "asymmetry": 0.23}, "C6": {"Vzz_1e21_V_per_m2": 3.36, "asymmetry": 0.97}, "C7": {"Vzz_1e21_V_per_m2": -3.85, "asymmetry": 0.89}, "C8": {"Vzz_1e21_V_per_m2": 2.82, "asymmetry": 0.49}, "C9": {"Vzz_1e21_V_per_m2": -3.91, "asymmetry": 0.9}, "H1": {"Vzz_1e21_V_per_m2": 2.82, "asymmetry": 0.08, "isotope": "2H", "quadrupole_coupling_size_MHz": 0.195, "highest_NQR_line_MHz": 0.15}, "H2": {"Vzz_1e21_V_per_m2": 2.83, "asymmetry": 0.07, "isotope": "2H", "quadrupole_coupling_size_MHz": 0.196, "highest_NQR_line_MHz": 0.15}, "H3": {"Vzz_1e21_V_per_m2": 2.78, "asymmetry": 0.07, "isotope": "2H", "quadrupole_coupling_size_MHz": 0.192, "highest_NQR_line_MHz": 0.148}, "H4": {"Vzz_1e21_V_per_m2": 2.91, "asymmetry": 0.07, "isotope": "2H", "quadrupole_coupling_size_MHz": 0.201, "highest_NQR_line_MHz": 0.154}, "H5": {"Vzz_1e21_V_per_m2": 2.82, "asymmetry": 0.08, "isotope": "2H", "quadrupole_coupling_size_MHz": 0.195, "highest_NQR_line_MHz": 0.15}, "N": {"Vzz_1e21_V_per_m2": -7.87, "asymmetry": 0.24, "isotope": "14N", "quadrupole_coupling_size_MHz": 3.89, "highest_NQR_line_MHz": 3.15}, "I": {"Vzz_1e21_V_per_m2": 130, "asymmetry": 0.01, "Vzz_axis": "towards a neighbouring C", "isotope": "127I", "quadrupole_coupling_size_MHz": 2163, "highest_NQR_line_MHz": 649}, "F1": {"Vzz_1e21_V_per_m2": 27.8, "asymmetry": 0.07}, "F2": {"Vzz_1e21_V_per_m2": 28.3, "asymmetry": 0.12}, "F3": {"Vzz_1e21_V_per_m2": 28.0, "asymmetry": 0.06}, "F4": {"Vzz_1e21_V_per_m2": 28.5, "asymmetry": 0.09}, "F5": {"Vzz_1e21_V_per_m2": 28.7, "asymmetry": 0.11}, "F6": {"Vzz_1e21_V_per_m2": 28.1, "asymmetry": 0.09}}}, "ground_state": {"method": "r²SCAN+rVV10", "program": "dft", "energy_above_hull_meV_per_atom": 317, "magnetic_order": "none"}, "notes_on_the_results": {"notes": ["By Löwdin's projections, I's p orbital along the axis of Vzz holds 1.00 electrons, and the two across it 1.94 each on average. These counts move charge from anions to cations, so they compare only between sites with like neighbours, and to about 0.03 electron. In our tests such counts followed large changes of a gradient, but not always those of about 10%.", "Where the asymmetry is near 1, Vzz's sign and axis say little.", "The remaining notes are on the crystal's structure and ground state.", "Its volume ends 9% smaller than in the measured structure from which it began. The calculation leaves out thermal and zero-point expansion."]}, "run_times": {"this_property": ["r²SCAN+rVV10 single point with electric field gradients (44 atoms, 96 k-points): 58 s on 16 vCPUs (Intel Xeon).", "r²SCAN+rVV10 single point (44 atoms, 96 k-points): 1.7 min on 16 vCPUs (Intel Xeon).", "Together these used 42 vCPU-minutes."]}}